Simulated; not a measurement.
{"step": "Hf(NH2)F2* → Hf(NH2)F* + F*", "face": "HfN(100)", "about": "Part of a network of reactions for the thermal atomic layer deposition of HfN on itself. The slab was cut from the crystal at rev-vdW-DF2's lattice (a = 4.529 Å), and is 6.9 Å thick, with its lowest 50% of atoms held and Hf and N outermost. In rev-vdW-DF2 it had the lowest surface energy of 6 endings with the film's own formula, of 6 low-index faces that aren't polar, each in its smallest cell. In rev-vdW-DF2's tests of this slab with Cl, CO and an adatom, a finer k-mesh than the energies' moved an energy of adsorption by up to 0.02 eV (1.1%), a wider cell (where the site was the same) by 0.01 eV (0.6%), and more held layers by 0.07 eV (3.0%), where the percentages are of those energies' mean size. Its low work function can bring the program's warning of density in the vacuum, but 7.5 Å more vacuum moved the energies of NH₃, NH₂ and Br by at most 0.001 eV (0.1% of their binding). Vibrations are taken on a rigid slab, so by the reduced mass the stretch of a bond to one of its N, other than H's, can be a quarter or more too low.", "method": "Plane-wave PAW DFT in our DFT code. rev-vdW-DF2 made the structures and vibrations, from starts that learned potentials proposed, and r²SCAN+rVV10, optB88-vdW and RPBE are single points on those structures. optB88-vdW is close kin to rev-vdW-DF2, so their agreement shows little, and RPBE has no dispersion, so it binds large fragments too weakly. A star marks what is adsorbed. Each fragment is alone in its cell on a clean face, where a film that grows is crowded and rough. Energies are electronic, with no zero-point energy unless they say so. The slab is Hf40N40, with its lowest 40 atoms held, in a cell of 1.03 nm² by 25 Å, with a dipole correction. Its k-mesh is 2×2 shifted for structures and 3×3 for energies, which are extrapolated from a Gaussian smearing of 0.2 eV. Each energy had a search for lower electronic states. rev-vdW-DF2's also tested for a magnet, and the other methods have spin only where it found one. Wavenumbers are with the slab held still, so by the reduced mass the stretch of a bond to one of its atoms is too low, by up to about half where that atom is much the lighter. Reactants and products are each at their lowest found, and apart, from runs that aren't among those timed here. Atoms count as bonded within 1.22 times the sum of their covalent radii plus 0.1 Å, and hollows of different stacking aren't told apart.", "search": "The learned potential PET-MAD began 18 scans and 40 guesses with the bonds half made, and refined the lowest, which it also tried at 24 other places. Another learned potential climbed from 32 copies of the lowest tops. DFT tried 1 of the lowest paths, and a lower one may exist. Moves between sites and conformers are taken to be faster than the step. One calculator jumped between all these structures, which is the likely cause of any warning on its trajectory's energy.", "known_errors": ["Against 15 barriers of small molecules on Ru, Rh, Ir and NiAl, derived from measurements (three are those of functionals that match molecular beams, one of them RPBE), the mean absolute error was 0.41 eV (46% of the mean size) in rev-vdW-DF2, 0.50 (55%) in r²SCAN+rVV10, 0.35 (39%) in optB88-vdW and 0.16 (18%) in RPBE. On average rev-vdW-DF2 put the 7 from the gas 0.56 eV (77%) too low, the 5 splittings on the surface 0.29 eV (31%) too low and the 3 recombinations 0.28 eV (22%) too high. In rev-vdW-DF2, 29 differences between them of over 0.2 eV (0.87 on average) were 58% off, and 86% had the right sign. So rev-vdW-DF2 missed our pass mark (0.2 eV and 25%, with differences under 50% off and 85% right in sign). RPBE met it. Trends between faces are barely tested. No measured case had a halogen, a precursor or a large ligand, or was on Mo or a silicide.", "In all 26 whole reactions that were checked against tabulated enthalpies (of metal halides, carbonyls and RuO₄), all four methods put the way from the gaseous precursor to the film too far uphill, by a mean 1.6 to 1.9 eV a molecule (47% to 57% of the mean size). Their spread doesn't show this error, and how it's shared among the steps is unknown.", "A random 162 steps were searched again on PET-MAD alone, about three times as hard and from another seed. In rev-vdW-DF2 its top was over 0.1 eV lower (about 14% of a typical barrier) in 24, and that much higher in 11. Only 10 of the lower ones were converged saddles that lead to the products, and those were at most 0.5 eV lower.", "As a test of the program alone, VASP made r²SCAN+rVV10 single points on the same structures for 1099 steps of smaller fragments without spin. Its barriers differed from our DFT code's by a mean 0.004 eV (0.6% of their mean size), and by at most 0.03."], "outcome": "The top is a saddle that was converged on DFT's forces, with a negative curvature along its mode. DFT relaxations from its two sides gave the structures before and after it. Those could stop at 0.05 eV/Å, so either may be a shelf and no true minimum.", "top_above_the_reactants_eV": {"rev-vdW-DF2": 0.89, "r²SCAN+rVV10": 0.94, "optB88-vdW": 0.86, "RPBE": 1.07, "range": "0.21 eV, 22% of their mean size (0.08 eV without RPBE)"}, "reaction_energy_eV": {"rev-vdW-DF2": 0.13, "r²SCAN+rVV10": 0.13, "optB88-vdW": 0.11, "RPBE": 0.2, "range": "0.09 eV, 63% of their mean size (0.02 eV without RPBE)", "signs": "agree"}, "rates": {"about": "By transition-state theory, at kT/h over the highest in free energy of the top and the two sides, with no tunnelling, diffusion or count of equivalent paths. Where two fragments meet, a constant is per site, and is to be multiplied by both coverages. The adsorbate's atoms vibrate harmonically on a rigid slab, with imaginary modes and those under 50 cm⁻¹ raised to that, which understates the entropy of what is loosely bound.", "°C": [200, 300, 400], "forward": {"rev-vdW-DF2_zero_point_change_to_the_top_eV": -0.02, "rev-vdW-DF2_prefactor_over_the_top_at_300_°C_per_s": "1.3e+12", "log10_rate_constant_per_s": {"rev-vdW-DF2": [2.8, 4.5, 5.6], "r²SCAN+rVV10": [2.3, 4.0, 5.2], "optB88-vdW": [3.1, 4.7, 5.8], "RPBE": [0.9, 2.8, 4.2], "range": [2.2, 1.9, 1.6], "range_without_RPBE": [0.8, 0.7, 0.6]}}, "backward": {"rev-vdW-DF2_zero_point_change_to_the_top_eV": -0.01, "rev-vdW-DF2_prefactor_over_the_top_at_300_°C_per_s": "2.3e+12", "log10_rate_constant_per_s": {"rev-vdW-DF2": [4.4, 5.8, 6.8], "r²SCAN+rVV10": [3.8, 5.3, 6.3], "optB88-vdW": [4.4, 5.8, 6.8], "RPBE": [3.2, 4.8, 5.9], "range": [1.2, 1.0, 0.9], "range_without_RPBE": [0.6, 0.5, 0.5]}}}, "in_rev-vdW-DF2": {"apart": {"Hf(NH2)F2*": "Hf to 4 Hf and 1 N; F to 1 Hf; N to 1 Hf", "Hf(NH2)F*": "Hf to 4 Hf and 1 N; F to 1 Hf; N to 1 Hf", "F*": "F to 1 Hf"}, "along_the_path": {"before": {"eV_against_the_top_on_the_structures_mesh": -0.67, "parting_Hf1–F3_Å": 2.19, "bonded": "Hf to 4 Hf and 1 N; F to 1 Hf (×2); N to 1 Hf"}, "top": {"eV_against_the_top_on_the_structures_mesh": 0.0, "parting_Hf1–F3_Å": 3.52, "bonded": "Hf to 4 Hf and 1 N; F to 1 Hf; F to 2 Hf; N to 1 Hf"}, "after": {"eV_against_the_top_on_the_structures_mesh": -0.73, "parting_Hf1–F3_Å": 5.08, "bonded": "Hf to 4 Hf and 1 N; F to 1 Hf (×2); N to 1 Hf"}}, "at_the_top": {"bonds_to_the_slab_Å": {"Hf1–N(s)": [2.05], "Hf1–Hf(s)": [3.02, 3.09, 3.15, 3.17], "F2–Hf(s)": [2.25], "F3–Hf(s)": [2.12, 2.65], "N4–Hf(s)": [2.34]}, "own_bonds_Å": {"Hf1–F2": 2.06, "Hf1–N4": 2.16, "N4–H5": 1.03, "N4–H6": 1.03}, "bader_charge_e": -1.01, "bader_charges_e": {"Hf1": 1.25, "F2": -0.8, "F3": -0.8, "N4": -1.36, "H5": 0.34, "H6": 0.36}, "work_function_eV": {"clean": 2.87, "with_it": 3.03}, "d_band_centre_of_the_bonded_atoms_when_clean_eV": 1.44, "largest_move_of_a_slab_atom_Å": 0.27, "wavenumbers_cm-1": "79i 75 90 115 140 163 208 245 303 366 434 437 481 614 656 1457 3320 3402", "structure_Å": "Hf1 0.00 0.00 2.03; F2 1.80 -0.99 2.19; F3 -2.39 -2.57 1.83; N4 -2.00 0.77 2.30; H5 -2.14 1.67 2.78; H6 -2.70 0.10 2.68; Hf(s) 0.93 1.99 -0.04; Hf(s) 1.97 -1.15 -0.05; Hf(s) -2.19 0.95 -0.02; Hf(s) -1.22 -2.20 0.10; N(s) -0.12 -0.12 -0.01; Hf(s) -4.15 -3.12 -0.08"}}, "run_times": ["a search for a fragment's poses with the learned potential PET-MAD (86 atoms): 348 s on 16 vCPUs (AMD EPYC).", "a search for a step's saddles with the learned potential PET-MAD (86 atoms): 1,615 s on 16 vCPUs (AMD EPYC).", "rev-vdW-DF2 search for a saddle and its ends in our DFT code, with the learned potential PET-MAD choosing the steps (86 atoms): 891 s on 16 vCPUs (AMD EPYC).", "rev-vdW-DF2 relaxation of a slab in our DFT code (80 atoms): 41 s on 16 vCPUs (AMD EPYC).", "rev-vdW-DF2 single point on a slab in our DFT code, with a search for lower electronic states, 3 runs (80 to 86 atoms): 50 to 822 s each on 16 vCPUs (AMD EPYC, Intel Xeon).", "r²SCAN+rVV10 single point on a slab in our DFT code, with a search for lower electronic states, 2 runs (80 to 86 atoms): 185 to 255 s each on 16 vCPUs (AMD EPYC).", "optB88-vdW single point on a slab in our DFT code, with a search for lower electronic states, 2 runs (80 to 86 atoms): 66 to 68 s each on 16 vCPUs (AMD EPYC).", "RPBE single point on a slab in our DFT code, with a search for lower electronic states, 2 runs (80 to 86 atoms): 60 to 74 s each on 16 vCPUs (AMD EPYC, Intel Xeon).", "searches for saddles and their ends with a learned potential, and not DFT (86 atoms): 19 s on one shared H100.", "rev-vdW-DF2 force constants of an adsorbate by finite differences in our DFT code (86 atoms): 815 s on 16 vCPUs (AMD EPYC)."]}